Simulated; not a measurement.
{"material": "amorphous SiO₂/largely crystalline HfO₂ with an oxide layer of 75% Ag and 25% Mg", "family": "dipole layers between amorphous silica and largely crystalline hafnia", "design": {"dopant": "Mg", "codopant": "Ag", "share": 75}, "added_cations_1e14_per_cm2": {"Ag": 5.44, "Mg": 1.81}, "method": "Learned potentials made this structure. NEP89 quenched the two films, and PET-MAD relaxed them, and then, with every mass set to 25 u, melted the middle of the stack at 5000 K, held it at 3200 K for 4.5 ps, cooled it to 1400 K in 9 ps and then to 100 K, and relaxed it. r²SCAN at 500 eV (PAW, Γ point, dipole correction) then relaxed it for up to 12 steps, towards 0.12 eV/Å. Atoms tagged 0 stayed where the potentials put them, and those tagged 2 moved as one body. The undoped stacks' and crystalline oxides' values were calculated beforehand in the DFT code, with the same PAW files. A threshold shift is the vacuum step of a blank, which is the same stack with a layer of HfO₂, less this stack's.", "check_against_measurements": "This method missed its check: for six elements, differences between mean shifts were 0.32 V off, where 0.25 was allowed and predicting no change gives 0.44. That supports a large change's direction, and not its size. The other quantities are unchecked. No measured shift was compared for Ag.", "limits": "There is no silicon channel, gate metal or fixed charge, and the layer was put at the interface by hand. The potentials have no explicit long-range electrostatics. PET-MAD's energies favour large dipoles more than r²SCAN's do, so it probably exaggerates differences between layers. The slab's free faces can set its gap. The melt's height is fixed by an assumed volume for each oxide, which the added thickness mostly repeats.", "note": "This is one small glass. Its step scatters from glass to glass by 0.6 to 1.2 V, depending on the layer, so only the mean of many is a prediction. A state's shares are as the DFT code divides it among the atoms, and another division would give other shares.", "zero_of_the_shifts": "The blank only adds HfO₂ to HfO₂, which should shift nothing, yet its vacuum step lies 0.26 ± 0.05 V from that of the stack with no layer, for an unknown cause. So the zero of these shifts is unsure by about that much, and those from the blank were mostly more negative than the measured ones.", "threshold_shift_of_all_cells_V": {"mean": -0.831, "standard_error": 0.078, "cells": 123, "mean_from_the_stack_with_no_layer": -0.569}, "left_out_of_the_mean_because": "the gap was under 0.2 eV", "r2SCAN": {"vacuum_step_hafnia_less_silica_eV": -0.003, "slab_gap_eV": 0.183, "highest_filled_state_shares": {"O": 0.95, "Si": 0.0, "Hf": 0.05, "Ag": 0.0, "Mg": 0.0}, "lowest_empty_state_shares": {"O": 0.28, "Si": 0.01, "Hf": 0.01, "Ag": 0.69, "Mg": 0.0}, "threshold_shift_V": -1.788, "largest_force_left_eV_per_angstrom": 0.094, "dopants": {"Ag": {"effective_coordination_number": 2.14, "oxygen_bond_angstrom": 2.249, "share_of_its_oxygens_on_Si": 0.55, "share_of_its_oxygens_on_Hf": 0.55}, "Mg": {"effective_coordination_number": 4.47, "oxygen_bond_angstrom": 2.025, "share_of_its_oxygens_on_Si": 0.4, "share_of_its_oxygens_on_Hf": 0.6}}, "Si_O_Si_bridges": 43, "oxygens_on_one_Si": 10, "O_O_bonds": 0}, "structure_from_the_learned_potentials": {"cell_angstrom": [10.5, 10.5, 29.0], "elements": "O O Si O Si O Si O O O O Si O Si O O Si O O O O O O Si O O O O Si O O O Si Si Si O O Si O O Si O Si O O Si Si O O Si O Si Si O Si Si O O O O O O O O O O O Si O O Si Si Hf O O Hf O Hf Hf O O O O O O Hf O Hf O O O O O Hf Hf O Hf Hf O O Hf Hf O O Hf Hf Hf O O Hf O Hf O O O O O O Hf Hf O O O Hf O Hf O O O O O O O O O O O O Hf O O O Hf Hf Ag Ag Ag O Ag Mg O Ag O O Ag O Mg", "tags": "1110001100010010101011111100111101111010010011000101000010111001101101012222221122122222112122221221112112112121112222121212112111211111211211211111111111111", "positions_angstrom": [[6.798, 2.87, 10.562], [1.123, 7.346, 10.05], [0.697, 5.995, 10.996], [10.055, 2.446, 9.23], [4.059, 4.326, 6.28], [10.076, 6.903, 8.072], [5.765, 7.84, 11.835], [7.254, 0.707, 12.081], [9.13, 8.247, 6.193], [6.52, 6.773, 8.035], [8.006, 0.011, 6.125], [3.929, 10.057, 11.894], [5.602, 4.932, 6.214], [1.937, 6.441, 5.972], [9.763, 6.488, 11.649], [5.473, 0.71, 6.862], [6.392, 1.571, 16.269], [7.048, 4.171, 8.267], [5.484, 2.788, 16.763], [9.766, 10.467, 7.978], [9.182, 0.408, 10.464], [5.616, 7.935, 10.195], [1.775, 2.151, 10.352], [3.218, 1.719, 9.719], [2.92, 5.571, 10.098], [1.629, 6.027, 12.299], [3.003, 5.303, 5.434], [2.064, 6.485, 7.597], [8.785, 0.143, 12.026], [9.983, 3.389, 14.437], [4.067, 3.058, 9.825], [7.882, 3.104, 12.914], [3.913, 1.186, 6.706], [8.274, 6.718, 11.117], [6.761, 4.318, 9.849], [3.61, 0.431, 13.248], [4.687, 6.806, 12.376], [9.46, 9.825, 6.488], [7.829, 5.253, 10.605], [7.665, 1.368, 8.32], [1.809, 9.397, 6.229], [8.189, 7.776, 9.88], [6.841, 5.403, 7.211], [6.835, 9.361, 8.238], [7.242, 7.295, 12.24], [0.467, 3.119, 10.359], [6.793, 7.977, 9.094], [0.389, 10.054, 5.704], [3.007, 0.001, 5.997], [4.545, 1.618, 13.896], [3.948, 2.685, 5.988], [3.902, 4.614, 9.365], [1.074, 7.456, 8.432], [0.328, 6.162, 5.667], [9.141, 1.09, 8.994], [9.542, 6.713, 6.545], [3.523, 2.575, 14.651], [3.537, 4.511, 7.761], [5.372, 5.116, 9.86], [5.311, 2.384, 12.686], [0.515, 4.703, 10.025], [3.166, 1.264, 8.152], [1.465, 8.93, 7.792], [10.361, 3.189, 11.848], [5.36, 9.357, 12.253], [2.218, 7.992, 5.467], [9.612, 1.109, 13.082], [6.784, 2.262, 12.054], [8.254, 5.712, 6.432], [3.924, 0.561, 10.609], [6.946, 0.243, 7.368], [9.453, 2.733, 13.086], [9.834, 8.892, 23.129], [2.831, 2.394, 21.56], [8.079, 4.798, 23.555], [8.083, 0.984, 22.04], [9.829, 2.397, 21.557], [4.582, 0.984, 22.043], [4.664, 6.221, 17.76], [8.306, 1.146, 19.868], [2.831, 7.642, 21.543], [1.082, 10.036, 23.561], [9.928, 1.54, 18.002], [8.086, 10.041, 23.561], [9.833, 5.115, 21.741], [6.333, 8.893, 23.133], [6.331, 10.369, 21.751], [1.084, 6.23, 22.023], [8.014, 1.671, 16.348], [6.531, 5.63, 17.506], [4.579, 10.04, 23.566], [4.374, 9.205, 19.886], [9.838, 7.643, 21.541], [2.833, 3.648, 23.142], [6.332, 3.651, 23.137], [8.08, 2.355, 23.512], [2.826, 2.59, 19.508], [9.831, 3.649, 23.139], [9.834, 10.369, 21.745], [3.339, 4.242, 18.416], [3.549, 3.358, 16.483], [8.215, 5.334, 18.367], [4.584, 2.353, 23.517], [7.824, 9.023, 19.159], [8.231, 0.218, 18.148], [1.082, 0.983, 22.039], [9.66, 2.78, 19.567], [1.203, 6.433, 19.916], [1.082, 7.594, 23.499], [9.66, 8.039, 19.363], [1.083, 4.792, 23.557], [1.12, 5.264, 18.203], [4.05, 5.234, 16.049], [2.511, 6.752, 17.738], [6.332, 5.116, 21.735], [8.085, 7.6, 23.494], [6.328, 2.395, 21.556], [2.834, 5.113, 21.743], [2.736, 7.951, 19.458], [8.083, 6.233, 22.021], [9.734, 4.071, 17.651], [4.584, 4.797, 23.557], [8.152, 6.598, 19.897], [2.832, 8.891, 23.131], [1.243, 1.196, 19.822], [10.317, 2.638, 16.246], [1.078, 2.35, 23.514], [0.981, 9.019, 19.572], [9.199, 9.163, 12.432], [5.1, 8.133, 17.724], [6.334, 7.646, 21.542], [2.713, 9.466, 17.763], [6.223, 0.338, 17.419], [9.837, 9.506, 17.75], [2.974, 1.579, 17.721], [5.717, 1.023, 14.878], [4.586, 7.599, 23.494], [9.93, 6.572, 17.969], [4.415, 10.388, 18.35], [2.832, 10.367, 21.747], [0.856, 0.949, 16.095], [4.401, 1.303, 19.836], [4.583, 6.232, 22.022], [1.05, 0.1, 18.074], [10.319, 7.938, 14.065], [1.821, 7.854, 15.889], [0.777, 9.201, 11.853], [1.458, 3.914, 16.436], [4.334, 6.086, 14.248], [6.097, 8.061, 19.637], [4.481, 6.515, 19.795], [1.394, 10.22, 14.382], [2.84, 8.914, 11.652], [8.087, 3.89, 19.653], [1.313, 5.466, 14.427], [1.007, 3.75, 19.537], [3.087, 6.974, 11.354]]}, "structure_after_r2SCAN": {"cell_angstrom": [10.5, 10.5, 29.0], "elements": "O O Si O Si O Si O O O O Si O Si O O Si O O O O O O Si O O O O Si O O O Si Si Si O O Si O O Si O Si O O Si Si O O Si O Si Si O Si Si O O O O O O O O O O O Si O O Si Si Hf O O Hf O Hf Hf O O O O O O Hf O Hf O O O O O Hf Hf O Hf Hf O O Hf Hf O O Hf Hf Hf O O Hf O Hf O O O O O O Hf Hf O O O Hf O Hf O O O O O O O O O O O O Hf O O O Hf Hf Ag Ag Ag O Ag Mg O Ag O O Ag O Mg", "tags": "1110001100010010101011111100111101111010010011000101000010111001101101012222221122122222112122221221112112112121112222121212112111211111211211211111111111111", "positions_angstrom": [[6.749, 2.866, 10.545], [1.12, 7.358, 10.064], [0.683, 6.011, 10.996], [10.055, 2.446, 9.23], [4.059, 4.326, 6.28], [10.076, 6.903, 8.072], [5.754, 7.896, 11.85], [7.238, 0.712, 12.071], [9.13, 8.247, 6.193], [6.52, 6.773, 8.035], [8.006, 0.011, 6.125], [3.893, 10.114, 11.952], [5.602, 4.932, 6.214], [1.937, 6.441, 5.972], [9.742, 6.485, 11.66], [5.473, 0.71, 6.862], [6.256, 1.739, 16.305], [7.048, 4.171, 8.267], [5.284, 2.914, 16.778], [9.766, 10.467, 7.978], [9.189, 0.422, 10.474], [5.618, 7.968, 10.21], [1.756, 2.146, 10.364], [3.197, 1.72, 9.718], [2.896, 5.555, 10.148], [1.584, 6.106, 12.348], [3.003, 5.303, 5.434], [2.064, 6.485, 7.597], [8.778, 0.172, 12.033], [9.895, 3.478, 14.411], [4.038, 3.061, 9.834], [7.828, 3.123, 12.884], [3.913, 1.186, 6.706], [8.247, 6.716, 11.124], [6.732, 4.319, 9.844], [3.553, 0.513, 13.278], [4.671, 6.867, 12.409], [9.46, 9.825, 6.488], [7.787, 5.253, 10.63], [7.665, 1.368, 8.32], [1.809, 9.397, 6.229], [8.189, 7.763, 9.88], [6.841, 5.403, 7.211], [6.835, 9.361, 8.238], [7.233, 7.341, 12.242], [0.452, 3.117, 10.369], [6.793, 7.977, 9.094], [0.389, 10.054, 5.704], [3.007, 0.001, 5.997], [4.451, 1.743, 13.918], [3.948, 2.685, 5.988], [3.876, 4.613, 9.372], [1.074, 7.456, 8.432], [0.328, 6.162, 5.667], [9.141, 1.09, 8.994], [9.542, 6.713, 6.545], [3.426, 2.735, 14.632], [3.537, 4.511, 7.761], [5.347, 5.127, 9.849], [5.26, 2.412, 12.67], [0.503, 4.708, 10.053], [3.166, 1.264, 8.152], [1.465, 8.93, 7.792], [10.335, 3.19, 11.853], [5.322, 9.401, 12.284], [2.218, 7.992, 5.467], [9.568, 1.147, 13.11], [6.734, 2.263, 12.042], [8.254, 5.712, 6.432], [3.878, 0.554, 10.623], [6.946, 0.243, 7.368], [9.395, 2.772, 13.083], [9.657, 9.238, 23.186], [2.653, 2.741, 21.617], [7.902, 5.145, 23.613], [7.906, 1.331, 22.098], [9.652, 2.743, 21.614], [4.404, 1.331, 22.101], [4.491, 6.334, 17.86], [8.152, 1.457, 19.899], [2.654, 7.989, 21.601], [0.905, 10.383, 23.618], [9.804, 1.808, 18.037], [7.908, 10.387, 23.618], [9.656, 5.462, 21.798], [6.156, 9.24, 23.19], [6.154, 10.716, 21.808], [0.907, 6.576, 22.081], [7.869, 1.909, 16.364], [6.343, 5.742, 17.553], [4.402, 10.386, 23.623], [4.255, 9.515, 19.884], [9.66, 7.989, 21.598], [2.656, 3.994, 23.199], [6.155, 3.998, 23.194], [7.903, 2.701, 23.57], [2.624, 2.928, 19.589], [9.654, 3.995, 23.196], [9.657, 10.716, 21.802], [3.265, 4.469, 18.416], [3.367, 3.519, 16.52], [8.045, 5.604, 18.412], [4.406, 2.699, 23.574], [7.688, 9.318, 19.237], [8.097, 0.474, 18.224], [0.905, 1.33, 22.096], [9.52, 3.057, 19.628], [0.98, 6.766, 19.917], [0.905, 7.94, 23.556], [9.538, 8.312, 19.432], [0.906, 5.139, 23.614], [0.879, 5.616, 18.22], [3.868, 5.421, 16.057], [2.326, 6.997, 17.736], [6.155, 5.462, 21.793], [7.908, 7.947, 23.552], [6.15, 2.742, 21.614], [2.657, 5.459, 21.8], [2.644, 8.231, 19.483], [7.906, 6.58, 22.079], [9.554, 4.355, 17.612], [4.407, 5.143, 23.614], [7.979, 6.904, 19.914], [2.655, 9.238, 23.188], [1.044, 1.536, 19.892], [10.128, 2.862, 16.296], [0.901, 2.696, 23.571], [0.885, 9.328, 19.606], [9.261, 9.202, 12.452], [4.869, 8.236, 17.741], [6.157, 7.992, 21.6], [2.603, 9.768, 17.77], [6.09, 0.534, 17.466], [9.703, 9.772, 17.832], [2.707, 1.885, 17.779], [5.612, 1.158, 14.911], [4.409, 7.946, 23.552], [9.738, 6.874, 17.967], [4.256, 10.766, 18.427], [2.655, 10.714, 21.805], [0.665, 1.133, 16.101], [4.213, 1.652, 19.866], [4.406, 6.578, 22.079], [0.906, 0.373, 18.175], [10.634, 7.595, 13.901], [2.391, 8.254, 15.861], [0.78, 9.292, 11.931], [1.302, 4.159, 16.372], [4.231, 6.295, 14.305], [5.965, 8.337, 19.676], [4.263, 6.782, 19.866], [1.151, 10.528, 14.363], [2.795, 8.95, 11.751], [7.978, 4.196, 19.715], [1.479, 5.179, 14.349], [0.842, 4.086, 19.515], [3.086, 7.006, 11.353]]}, "run_times": ["melt and quench of 2 cells with the learned potential PET-MAD, 64 runs (157 atoms): 2,581 to 6,597 s each on 4 vCPUs (AMD EPYC, Intel Xeon).", "r²SCAN relaxation, 125 runs (157 atoms): 120 to 1,118 s each on 16 vCPUs (AMD EPYC, Intel Xeon).", "HSE06 single point, 4 runs (157 atoms): 373 to 488 s each on 16 vCPUs (AMD EPYC)."]}